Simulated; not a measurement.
{"material": "amorphous SiO₂/largely crystalline HfO₂ with an oxide layer of 75% Ga and 25% La", "family": "dipole layers between amorphous silica and largely crystalline hafnia", "design": {"dopant": "Ga", "codopant": "La", "share": 25}, "added_cations_1e14_per_cm2": {"Ga": 5.44, "La": 1.81}, "method": "Learned potentials made this structure. NEP89 quenched the two films, and PET-MAD relaxed them, and then, with every mass set to 25 u, melted the middle of the stack at 5000 K, held it at 3200 K for 4.5 ps, cooled it to 1400 K in 9 ps and then to 100 K, and relaxed it. r²SCAN at 500 eV (PAW, Γ point, dipole correction) then relaxed it for up to 12 steps, towards 0.12 eV/Å. Atoms tagged 0 stayed where the potentials put them, and those tagged 2 moved as one body. The undoped stacks' and crystalline oxides' values were calculated beforehand in the DFT code, with the same PAW files. A threshold shift is the vacuum step of a blank, which is the same stack with a layer of HfO₂, less this stack's.", "check_against_measurements": "This method missed its check: for six elements, differences between mean shifts were 0.32 V off, where 0.25 was allowed and predicting no change gives 0.44. That supports a large change's direction, and not its size. The other quantities are unchecked. No measured shift was compared for Ga.", "limits": "There is no silicon channel, gate metal or fixed charge, and the layer was put at the interface by hand. The potentials have no explicit long-range electrostatics. PET-MAD's energies favour large dipoles more than r²SCAN's do, so it probably exaggerates differences between layers. The slab's free faces can set its gap. The melt's height is fixed by an assumed volume for each oxide, which the added thickness mostly repeats.", "note": "This is one small glass. Its step scatters from glass to glass by 0.6 to 1.2 V, depending on the layer, so only the mean of many is a prediction. A state's shares are as the DFT code divides it among the atoms, and another division would give other shares.", "zero_of_the_shifts": "The blank only adds HfO₂ to HfO₂, which should shift nothing, yet its vacuum step lies 0.26 ± 0.05 V from that of the stack with no layer, for an unknown cause. So the zero of these shifts is unsure by about that much, and those from the blank were mostly more negative than the measured ones. This layer's mean shift is negative from the blank and positive from the stack with no layer, so the calculation doesn't show which way it moves a threshold.", "threshold_shift_of_all_cells_V": {"mean": -0.151, "standard_error": 0.07, "cells": 128, "mean_from_the_stack_with_no_layer": 0.114}, "r2SCAN": {"vacuum_step_hafnia_less_silica_eV": -1.096, "slab_gap_eV": 3.719, "highest_filled_state_shares": {"Si": 0.0, "O": 0.96, "Hf": 0.04, "Ga": 0.0, "La": 0.0}, "lowest_empty_state_shares": {"Si": 0.04, "O": 0.55, "Hf": 0.11, "Ga": 0.24, "La": 0.07}, "threshold_shift_V": -0.377, "largest_force_left_eV_per_angstrom": 0.076, "dopants": {"Ga": {"effective_coordination_number": 3.82, "oxygen_bond_angstrom": 1.862, "share_of_its_oxygens_on_Si": 0.4, "share_of_its_oxygens_on_Hf": 0.6}, "La": {"effective_coordination_number": 5.53, "oxygen_bond_angstrom": 2.495, "share_of_its_oxygens_on_Si": 0.21, "share_of_its_oxygens_on_Hf": 0.71}}, "Si_O_Si_bridges": 41, "oxygens_on_one_Si": 14, "O_O_bonds": 0}, "structure_from_the_learned_potentials": {"cell_angstrom": [10.5, 10.5, 29.0], "elements": "Si Si O O O O O Si O O Si O O O Si O O O Si O O Si Si O O O O Si O O O O Si O Si O Si O Si O O O O O Si O Si Si Si O O Si Si O O O O O O Si O O O O O Si O Si Si O Si O O O O Hf O Hf Hf Hf O O O O O O Hf Hf Hf O O O Hf Hf Hf O O O O O Hf O O O O Hf Hf O O Hf O Hf O O O Hf Hf O O O Hf Hf O O Hf O Hf Hf O Hf O Hf O O O O O O O O O O O O O Ga Ga O O Ga O O La Ga La O Ga O Ga O O O O O", "tags": "00011101010000001100100100011011000111101101111110000000010110110001011022212212211211211212211211212222111122221212121212111122212211111111222211111111111111111111", "positions_angstrom": [[7.484, 8.54, 6.284], [7.099, 0.85, 6.273], [1.597, 6.34, 5.942], [6.435, 9.204, 11.795], [6.65, 6.236, 13.776], [8.616, 0.098, 11.481], [4.735, 9.194, 8.951], [2.275, 10.358, 11.199], [6.748, 2.186, 5.406], [10.049, 2.902, 11.648], [2.865, 2.581, 6.409], [6.34, 3.605, 7.517], [8.898, 7.745, 6.331], [1.711, 3.65, 5.973], [1.023, 4.974, 6.584], [5.766, 0.5, 7.173], [5.438, 3.867, 12.298], [9.835, 5.401, 12.939], [5.43, 6.338, 6.048], [4.28, 2.982, 5.769], [6.407, 1.429, 11.926], [6.027, 9.98, 8.423], [9.657, 0.68, 8.103], [6.024, 2.129, 14.352], [5.428, 6.012, 7.663], [2.886, 7.628, 7.899], [1.308, 4.886, 8.186], [6.914, 5.58, 15.222], [7.611, 3.777, 17.807], [9.919, 5.189, 6.392], [6.675, 0.254, 9.667], [9.919, 4.628, 9.785], [6.574, 5.019, 8.3], [10.076, 2.051, 8.897], [5.82, 3.424, 5.976], [1.581, 3.105, 10.163], [7.012, 0.116, 11.243], [4.248, 5.98, 11.172], [5.017, 4.579, 10.895], [6.456, 7.503, 5.618], [3.055, 1.014, 10.349], [7.87, 3.472, 12.845], [7.07, 8.876, 7.832], [9.694, 8.035, 14.138], [6.424, 2.716, 12.908], [6.31, 4.863, 9.898], [9.445, 3.714, 12.911], [4.436, 6.653, 16.922], [9.74, 9.722, 10.709], [3.097, 2.569, 8.009], [2.08, 8.963, 5.813], [1.762, 10.338, 6.643], [2.645, 7.499, 6.294], [8.332, 1.097, 7.293], [2.472, 10.2, 8.087], [7.482, 9.965, 5.473], [10.321, 6.966, 8.342], [1.266, 6.327, 10.551], [4.007, 6.961, 5.605], [0.49, 5.766, 9.255], [0.355, 5.516, 15.986], [2.395, 1.121, 5.888], [9.478, 9.944, 9.12], [4.134, 3.466, 10.137], [0.201, 0.15, 6.973], [9.241, 6.435, 7.221], [7.943, 5.784, 7.913], [10.48, 3.109, 10.083], [3.154, 8.936, 8.821], [9.625, 8.177, 11.135], [2.971, 2.503, 9.628], [5.884, 4.93, 5.32], [5.554, 4.21, 21.663], [5.556, 7.711, 21.657], [8.082, 0.717, 21.857], [7.629, 7.873, 19.139], [8.079, 7.715, 21.854], [4.298, 0.711, 23.241], [8.104, 0.977, 19.258], [9.547, 4.213, 23.252], [2.828, 7.708, 21.848], [2.704, 8.84, 10.436], [1.845, 3.771, 18.054], [0.307, 0.724, 21.659], [2.295, 0.717, 18.028], [7.357, 5.988, 19.942], [4.299, 4.209, 23.246], [0.755, 2.139, 18.651], [6.003, 8.068, 13.309], [5.588, 2.463, 23.62], [7.318, 1.075, 17.457], [0.303, 4.211, 21.669], [9.548, 7.714, 23.241], [9.164, 4.197, 16.551], [8.363, 4.198, 19.601], [3.148, 2.457, 23.675], [1.904, 9.416, 20.029], [7.144, 2.571, 20.079], [0.339, 9.466, 23.604], [4.891, 0.447, 16.303], [1.716, 9.462, 22.136], [0.306, 7.71, 21.659], [2.832, 0.714, 21.85], [3.149, 9.459, 23.662], [4.324, 2.936, 16.735], [0.49, 9.118, 18.459], [3.535, 0.574, 19.765], [10.249, 2.504, 16.824], [8.398, 5.969, 23.674], [9.551, 0.715, 23.244], [5.558, 0.721, 21.661], [1.712, 2.461, 22.149], [1.973, 7.731, 18.072], [5.587, 9.462, 23.608], [9.534, 7.902, 18.934], [6.964, 5.963, 22.146], [8.873, 9.21, 15.521], [8.079, 4.214, 21.866], [6.772, 9.111, 14.812], [3.149, 5.964, 23.672], [3.282, 7.782, 19.64], [6.966, 9.466, 22.144], [10.001, 0.342, 18.664], [5.729, 5.924, 16.251], [6.162, 2.338, 16.329], [2.142, 2.298, 20.109], [4.296, 7.708, 23.236], [1.711, 5.958, 22.148], [8.4, 9.464, 23.672], [1.372, 5.675, 17.83], [0.338, 5.966, 23.62], [6.964, 2.465, 22.151], [4.457, 9.372, 19.38], [4.734, 6.757, 18.537], [9.586, 2.559, 19.653], [1.588, 7.333, 12.943], [2.259, 5.911, 19.858], [7.288, 8.632, 17.282], [7.386, 9.646, 19.969], [7.285, 4.003, 15.419], [8.4, 2.464, 23.68], [5.587, 5.962, 23.613], [0.34, 2.461, 23.623], [2.828, 4.21, 21.863], [4.701, 1.946, 19.177], [5.761, 9.353, 16.446], [0.121, 6.917, 11.92], [0.118, 9.009, 16.493], [0.676, 10.43, 10.998], [3.27, 1.414, 16.552], [9.848, 4.983, 18.33], [8.383, 6.142, 15.746], [2.238, 9.064, 14.579], [9.936, 6.324, 14.647], [3.957, 3.984, 19.315], [2.609, 10.236, 12.738], [0.176, 1.666, 15.215], [4.076, 7.971, 13.218], [3.056, 7.175, 11.804], [4.337, 8.143, 16.212], [3.119, 5.756, 16.77], [10.023, 3.251, 14.366], [9.428, 0.399, 14.845], [1.917, 1.015, 15.303]]}, "structure_after_r2SCAN": {"cell_angstrom": [10.5, 10.5, 29.0], "elements": "Si Si O O O O O Si O O Si O O O Si O O O Si O O Si Si O O O O Si O O O O Si O Si O Si O Si O O O O O Si O Si Si Si O O Si Si O O O O O O Si O O O O O Si O Si Si O Si O O O O Hf O Hf Hf Hf O O O O O O Hf Hf Hf O O O Hf Hf Hf O O O O O Hf O O O O Hf Hf O O Hf O Hf O O O Hf Hf O O O Hf Hf O O Hf O Hf Hf O Hf O Hf O O O O O O O O O O O O O Ga Ga O O Ga O O La Ga La O Ga O Ga O O O O O", "tags": "00011101010000001100100100011011000111101101111110000000010110110001011022212212211211211212211211212222111122221212121212111122212211111111222211111111111111111111", "positions_angstrom": [[7.484, 8.54, 6.284], [7.099, 0.85, 6.273], [1.597, 6.34, 5.942], [6.409, 9.361, 11.722], [6.706, 6.454, 13.599], [8.624, 0.218, 11.439], [4.735, 9.194, 8.951], [2.283, 10.408, 11.161], [6.748, 2.186, 5.406], [10.087, 2.964, 11.633], [2.865, 2.581, 6.409], [6.34, 3.605, 7.517], [8.898, 7.745, 6.331], [1.711, 3.65, 5.973], [1.023, 4.974, 6.584], [5.766, 0.5, 7.173], [5.395, 3.98, 12.307], [9.786, 5.564, 12.808], [5.43, 6.338, 6.048], [4.28, 2.982, 5.769], [6.411, 1.597, 11.773], [6.027, 9.98, 8.423], [9.657, 0.68, 8.103], [6.154, 2.184, 14.238], [5.428, 6.012, 7.663], [2.886, 7.628, 7.899], [1.308, 4.886, 8.186], [6.921, 5.754, 15.031], [7.636, 3.843, 17.524], [9.919, 5.189, 6.392], [6.698, 0.322, 9.598], [9.911, 4.631, 9.754], [6.574, 5.019, 8.3], [10.076, 2.051, 8.897], [5.82, 3.424, 5.976], [1.589, 3.122, 10.143], [7.024, 0.252, 11.173], [4.205, 6.046, 11.118], [4.993, 4.653, 10.88], [6.456, 7.503, 5.618], [3.091, 1.048, 10.322], [7.86, 3.643, 12.638], [7.07, 8.876, 7.832], [9.557, 8.257, 13.974], [6.452, 2.842, 12.804], [6.3, 4.9, 9.894], [9.422, 3.89, 12.778], [4.438, 6.825, 16.699], [9.74, 9.807, 10.696], [3.097, 2.569, 8.009], [2.08, 8.963, 5.813], [1.762, 10.338, 6.643], [2.645, 7.499, 6.294], [8.332, 1.097, 7.293], [2.472, 10.2, 8.087], [7.482, 9.965, 5.473], [10.321, 6.966, 8.342], [1.264, 6.352, 10.524], [4.007, 6.961, 5.605], [0.487, 5.767, 9.246], [0.35, 5.732, 15.758], [2.395, 1.121, 5.888], [9.467, 9.949, 9.105], [4.129, 3.52, 10.128], [0.201, 0.15, 6.973], [9.241, 6.435, 7.221], [7.943, 5.784, 7.913], [10.492, 3.121, 10.062], [3.154, 8.936, 8.821], [9.612, 8.269, 11.102], [2.988, 2.535, 9.622], [5.884, 4.93, 5.32], [5.552, 4.394, 21.368], [5.554, 7.895, 21.361], [8.079, 0.901, 21.562], [7.719, 8.013, 18.928], [8.076, 7.899, 21.559], [4.295, 0.894, 22.945], [8.148, 1.122, 19.034], [9.545, 4.397, 22.957], [2.825, 7.891, 21.552], [2.686, 8.88, 10.424], [1.856, 3.98, 17.797], [0.304, 0.907, 21.363], [2.318, 0.934, 17.757], [7.373, 6.13, 19.659], [4.296, 4.392, 22.95], [0.777, 2.324, 18.4], [5.997, 8.271, 13.255], [5.585, 2.646, 23.325], [7.37, 1.119, 17.214], [0.301, 4.394, 21.374], [9.545, 7.898, 22.946], [9.194, 4.348, 16.271], [8.38, 4.334, 19.326], [3.146, 2.64, 23.379], [1.932, 9.611, 19.747], [7.155, 2.722, 19.792], [0.337, 9.649, 23.308], [4.892, 0.657, 16.169], [1.713, 9.645, 21.84], [0.303, 7.893, 21.363], [2.829, 0.897, 21.554], [3.146, 9.642, 23.366], [4.374, 3.18, 16.465], [0.52, 9.299, 18.202], [3.578, 0.782, 19.475], [10.288, 2.665, 16.608], [8.395, 6.152, 23.378], [9.548, 0.898, 22.948], [5.556, 0.904, 21.366], [1.709, 2.644, 21.853], [2.006, 7.933, 17.783], [5.585, 9.645, 23.312], [9.616, 8.024, 18.659], [6.961, 6.147, 21.85], [8.853, 9.489, 15.341], [8.077, 4.398, 21.571], [6.764, 9.374, 14.698], [3.147, 6.147, 23.376], [3.298, 7.981, 19.37], [6.964, 9.649, 21.849], [10.031, 0.509, 18.419], [5.725, 6.089, 16.042], [6.22, 2.517, 16.193], [2.19, 2.491, 19.83], [4.294, 7.892, 22.94], [1.709, 6.142, 21.853], [8.398, 9.648, 23.377], [1.353, 5.874, 17.578], [0.336, 6.149, 23.324], [6.961, 2.648, 21.855], [4.461, 9.566, 19.019], [4.707, 6.869, 18.322], [9.609, 2.713, 19.421], [1.558, 7.426, 12.918], [2.232, 6.126, 19.595], [7.322, 8.762, 17.107], [7.422, 9.798, 19.714], [7.279, 4.181, 15.172], [8.397, 2.647, 23.384], [5.585, 6.146, 23.317], [0.337, 2.644, 23.327], [2.826, 4.393, 21.568], [4.728, 2.157, 18.874], [5.795, 9.592, 16.373], [0.129, 7.02, 11.837], [0.166, 9.238, 16.236], [0.684, 10.508, 10.957], [3.304, 1.678, 16.299], [9.852, 5.116, 18.075], [8.372, 6.302, 15.605], [2.287, 9.199, 14.578], [9.881, 6.573, 14.485], [3.941, 4.211, 19.045], [2.621, 10.307, 12.694], [0.223, 1.855, 14.991], [4.077, 8.054, 13.177], [3.056, 7.227, 11.83], [4.392, 8.347, 16.057], [3.101, 5.968, 16.496], [9.972, 3.461, 14.252], [9.446, 0.632, 14.606], [1.956, 1.241, 15.073]]}, "run_times": ["melt and quench of 2 cells with the learned potential PET-MAD, 64 runs (164 atoms): 2,254 to 5,695 s each on 4 vCPUs (AMD EPYC, Intel Xeon).", "r²SCAN relaxation, 128 runs (164 atoms): 129 to 1,368 s each on 16 vCPUs (AMD EPYC, Intel Xeon).", "HSE06 single point, 4 runs (164 atoms): 398 to 776 s each on 16 vCPUs (AMD EPYC)."]}